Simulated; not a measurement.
{"formula": "BaLaAu2Sb2", "space_group": "P6_3/mmc", "property": "optical response and colour of a metal", "method": {"name": "r²SCAN+rVV10", "program": "dft", "known_error": "In our tests on 21 metals, its reflectance near 633 nm missed the measured one by 4 percentage points in the median, but by 19 to 28 in copper, TiN and AuAl₂, and in an earlier test by 38 in VN."}, "notes": ["The spectrum is that of independent particles, without local fields or spin–orbit coupling. The free electrons' damping isn't calculated, but taken as 0.1 eV. The transitions between bands are smeared by 0.1 eV, and their lifetimes, which would smooth peaks and dips, are left out.", "A reflectance is a flat surface's at normal incidence, and the colour is that of its mirror reflection in daylight. They and ε are means over polarisations. The film is free-standing and has that mean ε, and the sunlight is AM1.5G. The sphere is far smaller than the wavelength, and a value for a range is a mean over photon energy. The dip is the lowest clear local minimum from 390 to 750 nm, and its place is only rough.", "r²SCAN+rVV10 puts the filled d bands of Au too high, so any transitions from them begin too low, in a true metal by some tenths of an eV. r²SCAN+rVV10 misplaces the f levels of La, so the transitions from or to them are unreliable.", "The lowest plasmon is taken as the first energy at which ε₁ rises through zero with an ε₂ under 2, or under 5 if that zero is sharp. The strongest peak of energy loss can lie far higher. Over 8 eV ε₁ often grazes zero, so the plasmon can be many eV wide, and another zero could have counted. Its energy hasn't been tested against measurement."], "values": {"unscreened_plasma_energy_of_free_electrons_eV": 1.92, "least_unscreened_plasma_energy_over_polarisations_eV": 1.41, "polarisation_of_plasmon_and_onset": "across c", "lowest_plasmon_eV": 11.7, "interband_onset_eV": null, "reflectance_percent": {"450 nm": 42, "550 nm": 40, "633 nm": 39, "650 nm": 41}, "permittivity_at_633_nm": {"ε1": 7.6, "ε2": 11}, "dip_in_reflectance": {"wavelength_nm": 610, "reflectance_percent": 38}, "interband_ε2": {"0.5 eV": 4.6, "0.75 eV": 4.3, "1 eV": 5.7, "1.25 eV": 13, "1.5 eV": 22, "2 eV": 11, "3 eV": 12, "5 eV": 9.0}, "colour_CIELAB": {"L*": 70, "a*": -2, "b*": -2, "C*": 3}, "sunlight_absorbed_by_an_opaque_piece_percent": 58, "daylight_through_a_10_nm_film_percent": 32, "width_of_hyperbolic_range_eV": 0.0, "absorption_of_a_small_sphere_in_water_um2_per_um3": {"400 to 700 nm": 13, "700 to 1350 nm": 3.8}, "mean_interband_ε2_from_800_to_2500_nm": 9.6}, "structure": {"cell": {"a": 4.686, "c": 18.089}, "sites": [["Ba", "2a", 0, 0, 0], ["La", "2b", 0, 0, 0.25], ["Au", "4f", "1/3", "2/3", 0.1569], ["Sb", "4f", "1/3", "2/3", 0.6256]], "relaxed_in": "r²SCAN+rVV10", "starting_structure": "a calculated one, made by putting other elements into a structure from the Materials Project or the Crystallography Open Database and relaxing it with the learned potential PET-OMat"}, "ground_state": {"method": "r²SCAN+rVV10", "program": "dft", "energy_above_hull_meV_per_atom": 2, "magnetic_order": "none"}, "notes_on_the_results": {"notes": ["The free electrons' plasma energy is 1.92 eV (2.1 across c and 1.4 along c). The plasmon is given for light polarised across c, where the crystal conducts best. That polarisation's ε₁ first rises through zero at 0.54 eV, but with an ε₂ of 8.8 that is too damped to count as a plasmon. The lowest zero that is sharp, or has little loss, is the plasmon at 11.70 eV.", "Up to 8 eV, the mean ε₂ of the transitions between bands has local peaks of 22 at 1.5 eV and 15 at 2.4 eV. For light polarised across c, the ε₂ of the transitions between bands is already over 1 at 0.3 eV, the lowest energy that is looked at, so no onset is given. A clear window, in which it stays under 1 just above the plasmon, is looked for only where the plasmon lies under 5 eV.", "At 633 nm, depending on the polarisation, it reflects 41% across c and 36% along c, a contrast of 5 points.", "Between 0.5 and 5 eV, a small sphere of it in water absorbs with its most prominent peak at 1.96 eV, where its cross-section for each volume is 11 μm² per μm³ and ε is 1.2 + 8.1i for the polarisation that absorbs most. By 5 eV that cross-section has risen further, to 51. The sphere's plasmon needs ε₁ near −3.5 and a small ε₂.", "From 5.52 eV to 7.07 eV, ε₁ is negative for one polarisation and positive for another, and that is the widest of several such stretches. But to count as hyperbolic it has to be larger in size than ε₂ in both, and no such range is 0.05 eV wide. Within that stretch it comes nearest at 6.40 eV, where ε is −1.2 + 4.7i across c and 1.1 + 5.3i along c."]}, "run_times": {"this_property": ["r²SCAN+rVV10 single point with independent-particle optics (12 atoms, 243 k-points, 218 bands, k·p interpolation between the k-points): 3.1 min on 4 vCPUs (AMD EPYC)."]}}